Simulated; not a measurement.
{"formula": "Al2SbAs", "space_group": "P-4m2", "property": "a dopant's or impurity's charge states, levels and formation energy", "of": {"defect": "interstitial P"}, "series": ["Guests between the atoms in Al2SbAs (P-4m2)", "P between the atoms in different crystals"], "results": {"r²SCAN+rVV10": {"method": {"name": "r²SCAN+rVV10 supercell at one k-point, searched from several starting structures in PBEsol, with more supplied afterwards, corrected for its size, and set against HSE06's band edges, with the energies of the states that are stable or nearly so from a larger supercell of 96 atoms at four k-points", "program": "VASP 6.6.1 for the supercells and the alignment of the band edges, and our DFT code for the host's permittivities, gap in HSE06 and competing phases, with our own scripts for the search, the relaxations and the size correction", "known_error": "As it's run here, against 10 measured levels of interstitials (all in Si or Ge), this method was 0.08 eV off on average, or 7% of the gap (18% at worst), where guessing mid-gap is 27% off. Any that it didn't find in the gap (2) count as at its edge. That passed our mark. The tests of the method as it's run here weren't blind: the calculation, and our rules for which values count, were refined after results on those cases had been seen, though nothing was fitted to them. Formation energies were checked only for 8 interstitial 3d metals in Si, and were 0.43 eV (16%) from measured ones on average, and mostly too low.", "formation_energies": "They are VASP's, all shifted by under 0.01 eV, which is our DFT code's difference from it on single points at a charge of 0, each with its own elements. That is because VASP's PAW files here are lighter."}, "values": {"host_band_gap_in_HSE06_eV": 1.33, "stable_charges": [3, 2, 1, 0, -1], "further_charges_may_be_stable": true, "transition_levels": [{"charges": "+3/+2", "above_valence_band_eV": 0.06, "below_conduction_band_eV": 1.28}, {"charges": "+2/+1", "above_valence_band_eV": 0.1, "below_conduction_band_eV": 1.23}, {"charges": "+1/0", "above_valence_band_eV": 0.51, "below_conduction_band_eV": 0.82}, {"charges": "0/-1", "above_valence_band_eV": 0.78, "below_conduction_band_eV": 0.55}], "formation_energy_with_fermi_level_at_valence_band_top_eV": {"+3": 2.5, "+2": 2.56, "+1": 2.66, "0": 3.17, "-1": 3.95}, "formation_energy_with_fermi_level_in_mid_gap_eV": 3.17, "growth_for_these_energies": {"favours_the_defect": "most", "chemical_potentials_from_elements_at_0_K_eV": {"P": -0.98}, "in_equilibrium_with": ["the phases into which the crystal would decompose, in its place", "elemental Sb", "solid AlSb from the Materials Project", "solid AlP from the Materials Project"]}, "unpaired_electrons": {"+3": 0, "+2": 1, "+1": 0, "0": 1, "-1": 0}}, "bader_charges": {"method": "Bader's partition of r²SCAN+rVV10's density in our DFT code, on VASP's structures and spins, in units of e. They are usually much smaller than formal charges.", "by_the_cell's_charge": {"+3": {"guest": -2.02, "nearest_neighbours": [{"element": "Al", "count": 4, "mean_charge": 2.0, "in_the_perfect_crystal": 1.99}]}, "+2": {"guest": -2.08, "nearest_neighbours": [{"element": "Al", "count": 4, "mean_charge": 2.0, "in_the_perfect_crystal": 1.99}]}, "+1": {"guest": -2.16, "nearest_neighbours": [{"element": "Al", "count": 4, "mean_charge": 2.01, "in_the_perfect_crystal": 1.99}]}, "0": {"guest": -1.37, "nearest_neighbours": [{"element": "Al", "count": 2, "mean_charge": 2.03, "in_the_perfect_crystal": 1.99}, {"element": "As", "count": 1, "mean_charge": -1.03, "in_the_perfect_crystal": -2.06}]}, "−1": {"guest": -1.61, "nearest_neighbours": [{"element": "Al", "count": 3, "mean_charge": 2.04, "in_the_perfect_crystal": 1.98}, {"element": "As", "count": 1, "mean_charge": -1.28, "in_the_perfect_crystal": -2.06}]}}}, "second_code": {"method": "Our DFT code repeated the stable states in r²SCAN+rVV10 as single points on VASP's structures and spins, with its own PAW files and its own energies of the elements. It then searched each for a lower electronic state, with the spin free and the atoms held. The structures, the band edges, any change in a larger supercell and any hydrogen-like estimate are taken from the first calculation, so those aren't checked.", "levels_above_valence_band": {"(+3/+2)": {"VASP_eV": 0.06, "dft_eV": 0.06, "difference_as_percent_of_the_gap": 0.3}, "(+2/+1)": {"VASP_eV": 0.1, "dft_eV": 0.1, "difference_as_percent_of_the_gap": -0.2}, "(+1/0)": {"VASP_eV": 0.51, "dft_eV": 0.51, "difference_as_percent_of_the_gap": -0.4}, "(0/−1)": {"VASP_eV": 0.78, "dft_eV": 0.79, "difference_as_percent_of_the_gap": 0.2}}, "formation_energy_from_the_elements_in_mid_gap": {"VASP_eV": 2.19, "dft_eV": 2.19, "difference_as_percent": 0.1}, "search_by_charge": {"+3": "It found no state more than 0.05 eV lower.", "+2": "It found no state more than 0.05 eV lower.", "+1": "It found no state more than 0.05 eV lower.", "0": "It found no state more than 0.05 eV lower.", "−1": "It found no state more than 0.05 eV lower."}}, "g0w0": {"method": "Our DFT code ran G₀W₀ from r²SCAN, without spin–orbit coupling, on the host's own cell, with a k-mesh of 4×4×3, and on the defect's closed shells, with the supercell's 48 sites and one k-point. A closed shell's quasiparticle gives the level with the atoms held, and our own code corrects that for the cell's size, taking its charge as a point. VASP's energy of the relaxation that follows is added where an electron leaves, and subtracted where one arrives. A level that takes several electrons at once is the mean of its steps. These levels weren't converged in the cell's size or checked against measurements, and a d or f level can depend strongly on the functional from which G₀W₀ starts.", "host's_gap_eV": 1.6, "levels": {"(+3/+2)": {"r²SCAN+rVV10's_level_as_percent_of_HSE06's_gap": 4, "G₀W₀'s_level_above_its_valence_band_eV": 0.1, "as_percent_of_its_gap": 6, "steps": [{"from_charge": 3, "to_charge": 2, "G₀W₀'s_level_with_the_atoms_held_eV": 0.49, "r²SCAN+rVV10's_relaxation_energy_eV": 0.4, "change_in_a_larger_supercell_eV": 0.01}]}, "(+2/+1)": {"r²SCAN+rVV10's_level_as_percent_of_HSE06's_gap": 8, "G₀W₀'s_level_above_its_valence_band_eV": 0.02, "as_percent_of_its_gap": 1, "steps": [{"from_charge": 1, "to_charge": 2, "G₀W₀'s_level_with_the_atoms_held_eV": -0.35, "r²SCAN+rVV10's_relaxation_energy_eV": 0.33, "change_in_a_larger_supercell_eV": 0.04}]}, "(+1/0)": {"r²SCAN+rVV10's_level_as_percent_of_HSE06's_gap": 38, "G₀W₀'s_level_above_its_valence_band_eV": 0.65, "as_percent_of_its_gap": 40, "steps": [{"from_charge": 1, "to_charge": 0, "G₀W₀'s_level_with_the_atoms_held_eV": 1.5, "r²SCAN+rVV10's_relaxation_energy_eV": 0.72, "change_in_a_larger_supercell_eV": -0.14}]}, "(0/−1)": {"r²SCAN+rVV10's_level_as_percent_of_HSE06's_gap": 59, "G₀W₀'s_level_above_its_valence_band_eV": 0.87, "as_percent_of_its_gap": 54, "steps": [{"from_charge": -1, "to_charge": 0, "G₀W₀'s_level_with_the_atoms_held_eV": 0.53, "r²SCAN+rVV10's_relaxation_energy_eV": 0.26, "change_in_a_larger_supercell_eV": 0.08}]}}}}, "HSE06": {"method": {"name": "HSE06 supercell at one k-point, with the atoms relaxed from where r²SCAN+rVV10 left them after a search in PBEsol, and from the structures that were supplied afterwards, and corrected for its size, with r²SCAN+rVV10's changes of energy in a larger supercell of 96 atoms at four k-points", "program": "Our DFT code, after the semilocal runs in VASP 6.6.1, with our own scripts for the search, the relaxations and the size correction", "known_error": "As it's run here, against 9 measured levels of interstitials (all in Si or Ge), this method was 0.13 eV off on average, or 12% of the gap (28% at worst), where guessing mid-gap is 26% off. Any that it didn't find in the gap (2) count as at its edge. That missed our pass mark, since it lacked over a fifth of the levels. It gave no value for 1 more. The tests of the method as it's run here weren't blind: the calculation, and our rules for which values count, were refined after results on those cases had been seen, though nothing was fitted to them."}, "values": {"host_band_gap_eV": 1.34, "stable_charges": [3, 1, 0, -1], "further_charges_may_be_stable": true, "transition_levels": [{"charges": "+3/+1", "above_valence_band_eV": 0.01, "below_conduction_band_eV": 1.33}, {"charges": "+1/0", "above_valence_band_eV": 0.51, "below_conduction_band_eV": 0.83}, {"charges": "0/-1", "above_valence_band_eV": 0.74, "below_conduction_band_eV": 0.6}]}}, "DD-RSH-CAM": {"method": {"name": "DD-RSH-CAM supercell at one k-point, with the atoms relaxed from where r²SCAN+rVV10 left them after a search in PBEsol, and from the structures that were supplied afterwards, and corrected for its size, with r²SCAN+rVV10's changes of energy in a larger supercell of 96 atoms at four k-points", "program": "Our DFT code, after the semilocal runs in VASP 6.6.1, with our own scripts for the search, the relaxations and the size correction", "known_error": "As it's run here, against 9 measured levels of interstitials (all in Si or Ge), this method was 0.23 eV off on average, or 20% of the gap (54% at worst), and mostly too high, where guessing mid-gap is 26% off. Any that it didn't find in the gap (2) count as at its edge. That missed our pass mark, since it lacked over a fifth of the levels. It gave no value for 1 more. The tests of the method as it's run here weren't blind: the calculation, and our rules for which values count, were refined after results on those cases had been seen, though nothing was fitted to them."}, "values": {"host_band_gap_eV": 1.42, "stable_charges": [3, 1, 0, -1], "further_charges_may_be_stable": true, "transition_levels": [{"charges": "+3/+1", "above_valence_band_eV": 0.07, "below_conduction_band_eV": 1.36}, {"charges": "+1/0", "above_valence_band_eV": 0.59, "below_conduction_band_eV": 0.84}, {"charges": "0/-1", "above_valence_band_eV": 0.77, "below_conduction_band_eV": 0.66}]}}}, "formation_energy_from_the_elements_in_mid_gap": {"about": "The guest comes from its element at 0 K, and any atom that it replaces returns to its own, so no compound limits their chemical potentials. The Fermi level is in the middle of HSE06's gap, and each method has its own lowest charge there. The elements have r²SCAN's structures and magnetic orders in each method, but for weak moments and moves worth under 0.05 eV, and any change that r²SCAN found in a larger supercell is added in each. Unless it's noted otherwise, the r²SCAN and rev-vdW-DF2 values are VASP's, shifted by our DFT code's difference from it on single points in r²SCAN. The HSE06 value comes from the same code and supercells as its levels, with no dispersion forces. The rev-vdW-DF2 value comes from single points in VASP on r²SCAN's structures and spins, at each charge within 0.5 eV of the lowest in r²SCAN. HSE06's and rev-vdW-DF2's formation energies haven't been checked against measurements. The charge in mid-gap is 0 in r²SCAN+rVV10, 0 in HSE06, +1 in rev-vdW-DF2.", "r²SCAN+rVV10": {"program": "VASP, shifted towards our DFT code", "charge": 0, "energy_eV": 2.19}, "HSE06": {"program": "our DFT code", "charge": 0, "energy_eV": 2.27, "by_charge_with_fermi_level_at_valence_band_top_eV": {"+3": 1.74, "+1": 1.75, "0": 2.27, "−1": 3.0}}, "rev-vdW-DF2": {"program": "VASP, shifted towards our DFT code", "charge": 1, "energy_eV": 2.08}, "agreement": {"on_the_sign": "they agree", "spread_eV": 0.19, "spread_as_percent_of_the_mean_size": 9}}, "explaining_quantities": {"about": "These are for the first supercell, and the charges that came out stable, except those whose energy is only an estimate. Each functional relaxes from the last one's structure, and stops once it's predicted to gain under 8 meV more (16 in r²SCAN, after its first step), so distances may be a few hundredths of an Å off its own minimum, or still the last one's. One k-point can split bonds that should be equal, by as much as 6% for a soft centre in a narrow gap, and so a splitting of that size doesn't show a real distortion. A guest's move off its site may be false too. Orbitals are Kohn–Sham ones at the supercell's one k-point, which misses the band edges, and count from that functional's own valence-band top with no correction for the cell's charge, so they aren't transition levels. The nearest atoms needn't all be bonded.", "host_band_edges_on_r²SCAN+rVV10's_structure_with_the_mean_potentials_aligned": {"r²SCAN+rVV10": {"valence_band_top_eV": 0.0, "conduction_band_bottom_eV": 1.02}, "HSE06": {"valence_band_top_eV": -0.25, "conduction_band_bottom_eV": 1.08}}, "host_static_permittivity_in_r²SCAN_principal_values": [11.1, 11.1, 11.2], "r²SCAN+rVV10": {"moments_and_shares": "within VASP's atomic spheres", "by_charge": {"+3": {"no_atom_moved_in_this_functional": true, "nearest_atoms_Å": {"Al": [2.4, 2.45, 2.46, 2.52]}, "largest_move_of_a_host_atom_Å": 2.98, "the_cell's_moment_μB": 0, "highest_filled_orbital": {"eV": -0.33, "percent_on_the_guest": 0}, "lowest_empty_orbital": {"eV": 0.81, "percent_on_the_guest": 6}}, "+2": {"no_atom_moved_in_this_functional": true, "nearest_atoms_Å": {"Al": [2.38, 2.4, 2.44, 2.47]}, "largest_move_of_a_host_atom_Å": 2.88, "the_cell's_moment_μB": 1, "moment_on_the_guest_μB": 0.04, "highest_filled_orbital": {"eV": 0.02, "percent_on_the_guest": 9}, "lowest_empty_orbital": {"eV": 0.53, "percent_on_the_guest": 8}}, "+1": {"no_atom_moved_in_this_functional": true, "nearest_atoms_Å": {"Al": [2.33, 2.39, 2.42, 2.45]}, "largest_move_of_a_host_atom_Å": 2.82, "the_cell's_moment_μB": 0, "highest_filled_orbital": {"eV": -0.14, "percent_on_the_guest": 8}, "lowest_empty_orbital": {"eV": 1.24, "percent_on_the_guest": 5}}, "0": {"nearest_atoms_Å": {"As": [2.25], "Al": [2.32, 2.35, 2.84]}, "largest_move_of_a_host_atom_Å": 1.3, "the_cell's_moment_μB": 1, "moment_on_the_guest_μB": 0.14, "highest_filled_orbital": {"eV": -0.04, "percent_on_the_guest": 18}, "lowest_empty_orbital": {"eV": 0.46, "percent_on_the_guest": 24}}, "-1": {"nearest_atoms_Å": {"Al": [2.29, 2.36, 2.54], "As": [2.34]}, "largest_move_of_a_host_atom_Å": 1.29, "the_cell's_moment_μB": 0, "highest_filled_orbital": {"eV": 0.13, "percent_on_the_guest": 20}, "lowest_empty_orbital": {"eV": 1.61, "percent_on_the_guest": 2}}}}, "HSE06": {"moments_and_shares": "Hirshfeld's and Voronoi's, in our DFT code", "by_charge": {"+3": {"nearest_atoms_Å": {"Al": [2.39, 2.45, 2.46, 2.52]}, "largest_move_of_a_host_atom_Å": 3.0, "the_cell's_moment_μB": 0, "highest_filled_orbital": {"eV": -0.38, "percent_on_the_guest": 0}, "lowest_empty_orbital": {"eV": 1.21, "percent_on_the_guest": 7}}, "+1": {"nearest_atoms_Å": {"Al": [2.33, 2.39, 2.43, 2.45]}, "largest_move_of_a_host_atom_Å": 2.83, "the_cell's_moment_μB": 0, "highest_filled_orbital": {"eV": -0.15, "percent_on_the_guest": 8}, "lowest_empty_orbital": {"eV": 1.61, "percent_on_the_guest": 4}}, "0": {"nearest_atoms_Å": {"As": [2.21], "Al": [2.3, 2.34, 3.16]}, "largest_move_of_a_host_atom_Å": 1.16, "the_cell's_moment_μB": 1, "moment_on_the_guest_μB": 0.26, "highest_filled_orbital": {"eV": 0.07, "percent_on_the_guest": 18}, "lowest_empty_orbital": {"eV": 0.96, "percent_on_the_guest": 24}}, "-1": {"nearest_atoms_Å": {"Al": [2.29, 2.36, 2.55], "As": [2.33]}, "largest_move_of_a_host_atom_Å": 1.29, "the_cell's_moment_μB": 0, "highest_filled_orbital": {"eV": 0.14, "percent_on_the_guest": 17}, "lowest_empty_orbital": {"eV": 1.96, "percent_on_the_guest": 1}}}}, "DD-RSH-CAM": {"moments_and_shares": "Hirshfeld's and Voronoi's, in our DFT code", "by_charge": {"+3": {"nearest_atoms_Å": {"Al": [2.39, 2.45, 2.46, 2.52]}, "largest_move_of_a_host_atom_Å": 3.0, "the_cell's_moment_μB": 0, "highest_filled_orbital": {"eV": -0.37, "percent_on_the_guest": 0}, "lowest_empty_orbital": {"eV": 1.3, "percent_on_the_guest": 7}}, "+1": {"nearest_atoms_Å": {"Al": [2.33, 2.39, 2.42, 2.45]}, "largest_move_of_a_host_atom_Å": 2.83, "the_cell's_moment_μB": 0, "highest_filled_orbital": {"eV": -0.14, "percent_on_the_guest": 8}, "lowest_empty_orbital": {"eV": 1.69, "percent_on_the_guest": 4}}, "0": {"nearest_atoms_Å": {"As": [2.22], "Al": [2.3, 2.34, 3.16]}, "largest_move_of_a_host_atom_Å": 1.16, "the_cell's_moment_μB": 1, "moment_on_the_guest_μB": 0.26, "highest_filled_orbital": {"eV": 0.06, "percent_on_the_guest": 18}, "lowest_empty_orbital": {"eV": 1.05, "percent_on_the_guest": 23}}, "-1": {"nearest_atoms_Å": {"Al": [2.3, 2.36, 2.55], "As": [2.33]}, "largest_move_of_a_host_atom_Å": 1.29, "the_cell's_moment_μB": 0, "highest_filled_orbital": {"eV": 0.12, "percent_on_the_guest": 17}, "lowest_empty_orbital": {"eV": 2.03, "percent_on_the_guest": 1}}}}}, "structure": {"host": {"relaxed_in": "r²SCAN+rVV10", "relaxed_by": "our DFT code", "cell": {"a": 4.179, "c": 5.918}, "sites": [["Al", "2g", 0, 0.5, 0.2691], ["Sb", "1a", 0, 0, 0], ["As", "1c", 0.5, 0.5, 0.5]], "starting_structure": "an ordered model of a disordered alloy, made by putting other elements into a structure from the Materials Project or the Crystallography Open Database and relaxing it with the learned potential PET-OMat"}, "defect_in_r²SCAN+rVV10": {"supercell_vectors_Å": [[-4.179, -8.358, -5.918], [4.179, -8.358, 5.918], [-8.358, 4.179, 5.918]], "the_16_nearest_atoms_from_the_guest_by_charge_Å": {"+3": [["Al", 0.72, -1.94, 1.2], ["Al", -0.12, 1.94, 1.5], ["Al", 1.93, 0.06, -1.52], ["Al", -2.02, 0.04, -1.51], ["Sb", -2.12, -2.13, 0.51], ["As", 1.89, 2.0, 2.94], ["As", 1.96, -2.01, -2.91], ["Sb", 4.09, -0.01, 0.02], ["As", 2.0, 2.11, -2.9], ["As", -2.08, 2.1, -2.87], ["Sb", -0.04, 4.13, 0.05], ["As", -2.17, -2.09, -2.89], ["As", -2.18, 2.12, 2.91], ["Sb", -0.06, -4.27, 0.05], ["Sb", -4.27, 0.08, 0.06], ["As", 2.22, -2.06, 3.06]], "+2": [["Al", 1.88, 0.0, -1.47], ["Al", 0.68, -1.94, 1.24], ["Al", -0.2, 1.84, 1.59], ["Al", -2.09, -0.12, -1.32], ["Sb", -1.98, -2.22, 0.94], ["As", 1.87, -2.11, -2.81], ["As", -2.17, 1.95, -2.72], ["Sb", 3.99, -0.12, 0.12], ["As", 1.94, 2.05, -2.83], ["As", 1.8, 1.93, 3.07], ["Sb", -0.14, 4.05, 0.15], ["As", -2.26, -2.2, -2.74], ["As", -2.27, 1.94, 3.0], ["Sb", -4.36, -0.08, 0.18], ["As", 2.12, -2.15, 3.16], ["Sb", -0.12, -4.38, 0.17]], "+1": [["Al", 1.84, -0.04, -1.43], ["Al", 0.61, -1.82, 1.43], ["Al", -0.26, 1.77, 1.64], ["Al", -2.14, -0.24, -1.16], ["Sb", -1.87, -2.23, 1.32], ["As", -2.23, 1.86, -2.61], ["As", 1.9, 2.01, -2.79], ["As", 1.81, -2.18, -2.72], ["Sb", 3.93, -0.19, 0.19], ["Sb", -0.21, 4.0, 0.23], ["As", 1.72, 1.87, 3.15], ["As", -2.33, -2.29, -2.62], ["As", -2.35, 1.8, 3.06], ["Sb", -0.23, -4.41, 0.28], ["Sb", -4.43, -0.19, 0.26], ["As", 2.12, -2.21, 3.26]], "0": [["As", 1.38, 1.3, -1.22], ["Al", 0.76, -2.0, 0.9], ["Al", -1.5, 0.3, -1.78], ["Al", 0.83, 2.61, 0.77], ["Sb", -1.31, -1.83, 2.51], ["Sb", -1.24, 2.43, 2.39], ["As", -3.58, 0.34, -0.5], ["Al", -3.35, -1.75, 0.84], ["Al", 3.43, 0.41, -2.04], ["Sb", -1.28, -1.73, -3.43], ["As", 0.88, -3.95, -0.56], ["Sb", 2.92, -1.74, 2.36], ["Al", -1.22, 0.33, 3.99], ["Al", -3.38, 2.43, 0.83], ["Sb", -1.22, 2.39, -3.42], ["Sb", 2.92, 2.43, 2.37]], "-1": [["Al", 0.77, -2.04, 0.71], ["As", 1.24, 1.17, -1.61], ["Al", -1.29, 0.28, -1.96], ["Al", 0.83, 2.35, 0.5], ["Sb", -1.31, -1.87, 2.33], ["Sb", -1.23, 2.45, 2.2], ["As", -3.48, 0.31, -0.76], ["Al", -3.32, -1.76, 0.62], ["Al", -1.22, 0.33, 3.77], ["Al", 3.37, 0.36, -2.25], ["Sb", 2.93, -1.79, 2.18], ["As", 0.85, -3.97, -0.79], ["Al", -3.33, 2.38, 0.61], ["Sb", -1.25, -1.75, -3.64], ["Sb", 2.9, 2.38, 2.14], ["Sb", -1.28, 2.37, -3.65]]}}}, "notes": {"on all the methods": ["Charges from +3 to −3 were calculated, in a supercell of 48 atoms whose images lie 11.1 Å apart. There, at one mean-value k-point, away from Γ, VASP relaxed 188 defect structures with PBEsol, and then, with r²SCAN+rVV10, the best at each charge that the defect held. A relaxation stops, often at its first step in the second functional, once it is predicted to gain under 4 meV more in the first or 8 meV in the second (16 after its first step), and that gain is counted. One that runs out of steps may have up to 50 meV left. The size correction (after Kumagai and Oba) uses a static permittivity of 11.1 to 11.2 by axis. Of the structures in PBEsol, 120 began from random places, at charges of +3, +2, +1, 0 and −1, and nine of these came to no usable end. An earlier best structure at each such charge was also relaxed further in PBEsol, towards a tolerance of 0.2 meV. Where PBEsol left other forms near the best there, the lowest few were relaxed in r²SCAN+rVV10 too. Last, eight in PBEsol began from the best structure of a nearby charge. That stage, with its finds carried to nearby charges, lowered the first supercell's own state by 0.07 eV at +1. Since the first supercell's size can decide between close structures, seven more of them, at charges of +3, +1, 0 and −1, were relaxed in r²SCAN+rVV10 in a larger one too. No clearly lower state came of that. After all that, three more structures were supplied, since other runs of ours suggested a lower state or a further stable charge. At +3, +2 and +1 there were three that we had reached by relaxations, at this charge or others, from a starting structure with the guest in a host atom's place and that atom beside it. Each was relaxed in r²SCAN+rVV10 in the first supercell and, if it was sound there, in the larger one, which decides. That lowered r²SCAN+rVV10's own state by 0.34 eV at +3, 0.22 eV at +2 and 0.11 eV at +1. Each form that we had reached so was also tried in PBEsol at any nearby charge where it seemed promising, and only the best were supplied.", "But for what was supplied, only its likeliest places and some random ones were calculated, so a lower one may have been missed.", "A guest that takes a host atom's site, and leaves that atom between the others, can count as this defect too, but the search often misses such forms. The values aren't compared with those of the two as separate defects, which may cost less.", "Only the nearest neighbours are listed, so longer bonds may be left out.", "Every value leaves out spin–orbit coupling, which in r²SCAN+rVV10 narrows the host's gap by 0.17 eV (17%).", "The host was relaxed with its symmetry kept. On a coarser k-mesh that both codes took, VASP's gap with the supercell's PAW files differs from our DFT code's in HSE06 by +0.025 eV (+1.9%), and in DD-RSH-CAM by +0.101 eV (+7.2%). The conduction-band bottom is set by our DFT code's gap, so depths below it from VASP's cells would change by as much against VASP's own.", "DD-RSH-CAM's share of exact exchange comes from the electronic permittivity in r²SCAN, and wasn't made self-consistent. Fitted to the screening in the random-phase approximation on r²SCAN's bands, its inverse range is 1.17 Å⁻¹.", "The search can still miss a lower structure. In 91 settled defects of a random sample, twelve further random starting structures at each charge that they held lowered the least energy at some Fermi level by over 0.1 eV in 11, in r²SCAN's first supercell. The median of those falls was 0.4 eV (17% of the gap), and the largest 1.9 eV. Counting unstable charges too, 27 of 424 states fell by over 0.1 eV. This record's search had one more round than was tested there, and how often that still misses a structure wasn't measured.", "At a charge of +1, the search's last stage replaced its earlier state, for a gain of under 0.5 eV. That earlier state could still be the lower in a larger supercell or a hybrid.", "To scale any error here, 0.1 eV is 7.5% of this crystal's gap in HSE06. The tests and other runs of ours that the methods' notes cite mostly used earlier builds of the programs."], "on r²SCAN+rVV10": ["Aligned by the mean electrostatic potential, HSE06's valence-band top lies 0.25 eV below r²SCAN+rVV10's, and its conduction-band bottom 0.06 eV above r²SCAN+rVV10's, whose gap is 1.02 eV with the supercell's settings. Unless it is said below, a deep level stays put while those edges move, so its depth changes by that edge's shift.", "With r²SCAN+rVV10, VASP also relaxed the states that are stable or nearly so in a larger supercell, of 96 atoms whose images lie 14.5 Å apart, and corrected them likewise. That changed their energies by +0.07 eV at +3, +0.08 eV at +2, +0.12 eV at +1, −0.02 eV at 0, −0.02 eV at 0 with the hole trapped and +0.06 eV at −1. In that cell they and the perfect crystal were last relaxed with four k-points in place of one, which by itself changed their energies by up to 0.05 eV, except that a state with a trapped or a widely spread carrier kept one, and takes that change from a state without it. The results include those changes, while the structures and the relaxation that follows a capture are the first cell's. Any other charge takes the change of the nearest one that was repeated without a trapped carrier. Counting from the valence-band top, the first cell alone gave (+3/+2) at 0.05 eV; (+2/+1) at 0.06 eV; (+1/0) at 0.65 eV; (0/−1) at 0.71 eV. A still larger cell might move (+1/0) by up to as much again, either way.", "At a charge of −1, it has 3 Al at 2.29 to 2.54 Å and 1 As at 2.34 Å, and one As atom has moved 1.3 Å away from it. At a charge of 0, with one unpaired electron and 63% of the atoms' spin on one As and one P, it has 1 As at 2.25 Å and 2 Al at 2.32 to 2.35 Å, and one As atom has moved 1.3 Å away from it. At a charge of +1, it has 4 Al at 2.33 to 2.45 Å, and one Sb atom has moved 2.8 Å away from it, and one As and one Sb have formed a bond of 2.57 Å. At a charge of +2, with one unpaired electron and 43% of the atoms' spin on one Sb and one Al, it has 4 Al at 2.38 to 2.47 Å, and one Sb atom has moved 2.9 Å away from it, and one As and one Sb have formed a bond of 2.60 Å. At a charge of +3, it has 4 Al at 2.40 to 2.52 Å, and one Sb atom has moved 3.0 Å away from it, and one As and one Sb have formed a bond of 2.66 Å.", "These energies put the crystal 37 meV per atom above its competing phases of other formulas, so it is taken as level with them, which narrows the chemical potentials' range or fixes them. From its element at 0 K, whatever else that would form, it costs 0.98 eV less.", "At a charge of −1 the defect can capture a hole from the valence-band top, which frees 0.78 eV. The atoms then move, by 3.7 amu^½ Å in mass-weighted distance, and give 0.26 eV to phonons, so the emission peaks at 0.52 eV. Of that relaxation, 0.03 eV is the correction for the cell's size, mostly for the ions' polarisation beyond it. The motion and its forces are only those within the cell. By the forces that set off that motion, the phonons' mean energy is 22 meV, and so the Huang–Rhys factor is 12. That makes the band 0.18 eV wide at half its height in the cold, and 0.28 eV at 300 K. The two states' parabolas cross 0.26 eV up, which is the classical barrier to capture without light. Any error in HSE06's gap passes into these energies. Stiff modes rule the phonons' mean energy, so the Huang–Rhys factor is a lower bound. In our tests of an earlier version of this method in GaN, emission peaks were 0.15 to 0.9 eV too low, or 4 to 26% of its gap.", "That near the valence-band top, and at so high a charge, (+3/+2) and (+2/+1) may not lie in the gap at all, given the error of the correction for the cell's size. The study stops at a charge of +3, though the defect may have more electrons to lose. So a level may be missing, and the formation energy too high where the Fermi level is low.", "With the Fermi level at the valence-band top, the formation energy is 6.33 eV at a charge of −2 and 8.17 eV at −3. By these runs those charges are never stable, and in a larger cell the defect may not keep them.", "The size correction reaches 1.6 eV in the first supercell, so the energy at a charge of +3 is less sure. The level (+3/+2) lies inside r²SCAN's own valence band, and would leave the gap if it moved with that edge to HSE06's. The level (+2/+1) lies inside r²SCAN's own valence band, and would leave the gap if it moved with that edge to HSE06's. The charge +2 is stable by only 0.02 eV, which is within this method's error, so it may not be stable at all.", "The chemical potentials rest on energies at 0 K in r²SCAN+rVV10, by our DFT code, of the elements, the host and any competing phases, each relaxed within its symmetry and searched for lower magnetic states in small cells. Those phases were picked from lists of known and predicted crystals by earlier calculations and learned potentials' estimates, so one may have been missed. Unmeasured cells that seem to be only the host with a little of the guest weren't counted.", "At a charge of +3, +2 and +1 it has in effect taken one Sb's site in the first supercell, so the atom without a site is the host's."], "on HSE06": ["Our DFT code then relaxed the perfect cell and eleven of the defect's structures in HSE06, on the same lattice but without dispersion forces. The perfect cell's atoms moved by up to 0.01 Å, which gained 0.01 eV, and the defect's structures were given the same moves beforehand. The valence-band top and the gap of 1.34 eV are HSE06's by our DFT code for the crystal's own cell, whose atoms were relaxed likewise, but on a k-mesh and with its symmetry kept. That widened the gap by 0.01 eV.", "At each structure's end our DFT code searched for a lower electronic state, with the net spin free. The atoms were held in that search, so it can miss a state that is lower only once they have moved. For the states that count it found none more than 0.03 eV lower.", "Last, this hybrid relaxed the defect straight from each supplied structure. At +3, +2 and +1 that gave the state that counts, whose gain on relaxing is from there.", "With r²SCAN+rVV10, VASP also relaxed the states that are stable or nearly so in a larger supercell, of 96 atoms whose images lie 14.5 Å apart, and corrected them likewise. That changed their energies by +0.07 eV at +3, +0.08 eV at +2, +0.12 eV at +1, −0.02 eV at 0 and +0.06 eV at −1. In that cell they and the perfect crystal were last relaxed with four k-points in place of one, which by itself changed their energies by up to 0.05 eV, except that a state with a trapped or a widely spread carrier kept one, and takes that change from a state without it. HSE06 wasn't run in that cell, and its energies at those charges are given the same changes. A still larger cell might move a level by up to as much again, either way. Any other charge takes the change of the nearest one that was repeated without a trapped carrier. Where its own hole is spread and not trapped, that state takes the change of the one without it.", "As the Fermi level rises through the gap, the defect's charge goes from +3 to +1, then 0, then −1. (+3/+1) lies 0.01 eV above the valence-band top and 1.33 eV below the conduction-band bottom. It takes more than one electron at once, but there the charge +2 lies 0.03 eV higher, so near that a negative U isn't shown. (+1/0) lies 0.51 eV above the valence-band top and 0.83 eV below the conduction-band bottom. (0/−1) lies 0.74 eV above the valence-band top and 0.60 eV below the conduction-band bottom.", "Counting from the valence-band top, the study from r²SCAN+rVV10's energies, in HSE06's gap of 1.33 eV on r²SCAN's structure, has (+3/+2) at 0.06 eV; (+2/+1) at 0.10 eV; (+1/0) at 0.51 eV; (0/−1) at 0.78 eV.", "At a charge of −1, it has 3 Al at 2.29 to 2.55 Å and 1 As at 2.33 Å, and one As atom has moved 1.3 Å away from it. At a charge of 0, with one unpaired electron and 54% of the atoms' spin on one As and one P, it has 1 As at 2.21 Å and 2 Al at 2.30 to 2.34 Å, and one As atom has moved 1.2 Å away from it. At a charge of +1, it has 4 Al at 2.33 to 2.45 Å, and one Sb atom has moved 2.8 Å away from it, and one As and one Sb have formed a bond of 2.56 Å. At a charge of +3, it has 4 Al at 2.39 to 2.52 Å, and one Sb atom has moved 3.0 Å away from it, and one As and one Sb have formed a bond of 2.64 Å.", "The defect's own relaxation in HSE06 gained 0.01 eV at +3, 0.01 eV at +2, 0.02 eV at +1, 0.01 eV at 0, 0.01 eV at −1, 0.01 eV at −2 and 0.01 eV at −3.", "At a charge of −1 the defect can capture a hole from the valence-band top, which frees 0.74 eV. The atoms then move, by 5.5 amu^½ Å in mass-weighted distance, and give 0.30 eV to phonons, so the emission peaks at 0.44 eV. Of that relaxation, 0.03 eV is the correction for the cell's size, mostly for the ions' polarisation beyond it. The motion and its forces are only those within the cell. By the forces that set off that motion, the phonons' mean energy is 24 meV, and so the Huang–Rhys factor is 13. That makes the band 0.20 eV wide at half its height in the cold, and 0.30 eV at 300 K. The two states' parabolas cross 0.16 eV up, which is the classical barrier to capture without light. Any error in HSE06's gap passes into these energies. Stiff modes rule the phonons' mean energy, so the Huang–Rhys factor is a lower bound. This hybrid's light, as it's calculated here, wasn't checked against measurement.", "That near the valence-band top, and at so high a charge, (+3/+1) may not lie in the gap at all, given the error of the correction for the cell's size. The study stops at a charge of +3, though the defect may have more electrons to lose. So a level may be missing where the Fermi level is low.", "The charge 0 is stable by only 0.11 eV, which is within this method's error, so it may not be stable at all.", "At a charge of +3 and +1 it has in effect taken one Sb's site in the first supercell, so the atom without a site is the host's."], "on DD-RSH-CAM": ["Our DFT code then relaxed the perfect cell and eleven of the defect's structures in DD-RSH-CAM, on the same lattice but without dispersion forces. The perfect cell's atoms moved by up to 0.01 Å, which gained 0.00 eV, and the defect's structures were given the same moves beforehand. The valence-band top and the gap of 1.42 eV are DD-RSH-CAM's by our DFT code for the crystal's own cell, whose atoms were relaxed likewise, but on a k-mesh and with its symmetry kept. That widened the gap by 0.01 eV. DD-RSH-CAM's share of exact exchange falls from 100% at short range to 11% at long range, which is the inverse of the crystal's electronic permittivity, and is half way between at 0.4 Å.", "At each structure's end our DFT code searched for a lower electronic state, with the net spin free. The atoms were held in that search, so it can miss a state that is lower only once they have moved. For the states that count it found none more than 0.03 eV lower.", "Last, this hybrid relaxed the defect straight from each supplied structure. At +3, +2 and +1 that gave the state that counts, whose gain on relaxing is from there.", "With r²SCAN+rVV10, VASP also relaxed the states that are stable or nearly so in a larger supercell, of 96 atoms whose images lie 14.5 Å apart, and corrected them likewise. That changed their energies by +0.07 eV at +3, +0.08 eV at +2, +0.12 eV at +1, −0.02 eV at 0 and +0.06 eV at −1. In that cell they and the perfect crystal were last relaxed with four k-points in place of one, which by itself changed their energies by up to 0.05 eV, except that a state with a trapped or a widely spread carrier kept one, and takes that change from a state without it. DD-RSH-CAM wasn't run in that cell, and its energies at those charges are given the same changes. A still larger cell might move a level by up to as much again, either way. Any other charge takes the change of the nearest one that was repeated without a trapped carrier. Where its own hole is spread and not trapped, that state takes the change of the one without it.", "As the Fermi level rises through the gap, the defect's charge goes from +3 to +1, then 0, then −1. (+3/+1) lies 0.07 eV above the valence-band top and 1.36 eV below the conduction-band bottom. It takes more than one electron at once, but there the charge +2 lies 0.02 eV higher, so near that a negative U isn't shown. (+1/0) lies 0.59 eV above the valence-band top and 0.84 eV below the conduction-band bottom. (0/−1) lies 0.77 eV above the valence-band top and 0.66 eV below the conduction-band bottom.", "Counting from the valence-band top, the study from r²SCAN+rVV10's energies, in HSE06's gap of 1.3 eV, has (+3/+2) at 0.06 eV; (+2/+1) at 0.10 eV; (+1/0) at 0.51 eV; (0/−1) at 0.78 eV. That puts (+3/+2) 1.27 eV, (+2/+1) 1.23 eV, (+1/0) 0.82 eV and (0/−1) 0.55 eV below HSE06's conduction-band bottom.", "At a charge of −1, it has 3 Al at 2.30 to 2.55 Å and 1 As at 2.33 Å, and one As atom has moved 1.3 Å away from it. At a charge of 0, with one unpaired electron and 54% of the atoms' spin on one As and one P, it has 1 As at 2.22 Å and 2 Al at 2.30 to 2.34 Å, and one As atom has moved 1.2 Å away from it. At a charge of +1, it has 4 Al at 2.33 to 2.45 Å, and one Sb atom has moved 2.8 Å away from it, and one As and one Sb have formed a bond of 2.56 Å. At a charge of +3, it has 4 Al at 2.39 to 2.52 Å, and one Sb atom has moved 3.0 Å away from it, and one As and one Sb have formed a bond of 2.65 Å.", "The defect's own relaxation in DD-RSH-CAM gained 0.01 eV at +3, 0.01 eV at +2, 0.01 eV at +1, 0.01 eV at 0, 0.01 eV at −1, 0.01 eV at −2 and 0.01 eV at −3.", "At a charge of −1 the defect can capture a hole from the valence-band top, which frees 0.77 eV. The atoms then move, by 5.5 amu^½ Å in mass-weighted distance, and give 0.28 eV to phonons, so the emission peaks at 0.49 eV. Of that relaxation, 0.03 eV is the correction for the cell's size, mostly for the ions' polarisation beyond it. The motion and its forces are only those within the cell. By the forces that set off that motion, the phonons' mean energy is 23 meV, and so the Huang–Rhys factor is 12. That makes the band 0.19 eV wide at half its height in the cold, and 0.29 eV at 300 K. The two states' parabolas cross 0.21 eV up, which is the classical barrier to capture without light. Any error in DD-RSH-CAM's gap passes into these energies. Stiff modes rule the phonons' mean energy, so the Huang–Rhys factor is a lower bound. This hybrid's light, as it's calculated here, wasn't checked against measurement.", "That near the valence-band top, and at so high a charge, (+3/+1) may not lie in the gap at all, given the error of the correction for the cell's size. The study stops at a charge of +3, though the defect may have more electrons to lose. So a level may be missing where the Fermi level is low.", "The charge 0 is stable by only 0.09 eV, which is within this method's error, so it may not be stable at all.", "At a charge of +3 and +1 it has in effect taken one Sb's site in the first supercell, so the atom without a site is the host's."]}, "run_times": ["HSE06 single point, with a search for lower states, in our DFT code, 2 runs (48 to 49 atoms): 80 to 157 s each on 8 vCPUs (AMD EPYC, Intel Xeon).", "HSE06 relaxation, with a search for lower states, in our DFT code, 9 runs (48 to 49 atoms): 55 to 663 s each on 8 vCPUs (AMD EPYC, Intel Xeon).", "HSE06 band edges of the host in our DFT code (4 atoms): 5 s on 16 vCPUs (AMD EPYC).", "HSE06 relaxation of the host's own cell in our DFT code (4 atoms): 9 s on 8 vCPUs (AMD EPYC).", "HSE06 band edges of the host in our DFT code (4 atoms): 7 s on 8 vCPUs (AMD EPYC).", "DD-RSH-CAM single point, with a search for lower states, in our DFT code, 2 runs (48 to 49 atoms): 116 to 259 s each on 8 vCPUs (AMD EPYC, Intel Xeon).", "DD-RSH-CAM relaxation, with a search for lower states, in our DFT code, 9 runs (48 to 49 atoms): 111 to 625 s each on 8 vCPUs (AMD EPYC, Intel Xeon).", "DD-RSH-CAM band edges of the host in our DFT code (4 atoms): 6 s on 16 vCPUs (AMD EPYC).", "DD-RSH-CAM relaxation of the host's own cell in our DFT code (4 atoms): 16 s on 8 vCPUs (Intel Xeon).", "DD-RSH-CAM band edges of the host in our DFT code (4 atoms): 11 s on 8 vCPUs (AMD EPYC).", "HSE06 relaxation, with a search for lower states, in our DFT code, 3 runs (49 atoms): 13 to 18 s each on one H100.", "DD-RSH-CAM relaxation, with a search for lower states, in our DFT code, 3 runs (49 atoms): 17 to 20 s each on one H100.", "HSE06 single point of a reference in our DFT code (4 atoms): 9 s on 8 vCPUs (AMD EPYC).", "r²SCAN+rVV10 single point, with a search for lower states, in our DFT code, 6 runs (48 to 49 atoms): 30 to 83 s each on 8 vCPUs (AMD EPYC, AMD EPYC 9755, Intel Xeon).", "r²SCAN+rVV10 single point of a reference in our DFT code (4 atoms): 6 s on 8 vCPUs (Intel Xeon).", "G₀W₀ of the host in our DFT code (4 atoms): 9 s on 16 vCPUs (AMD EPYC).", "G₀W₀ of a doped supercell in our DFT code, 3 runs (49 atoms): 67 to 88 s each on 16 vCPUs (AMD EPYC 9755, Intel Xeon)."]}